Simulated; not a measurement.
{"material": "β-Ga₂O₃/β-Al₀.₇₅Ga₁.₂₅O₃ on β-Al₀.₇₅In₀.₂₅GaO₃(010)", "family": "junctions of β-Ga₂O₃'s alloys", "design": {"substrate": "beta-Al0.75In0.25GaO3", "face": "010", "first": "beta-Ga2O3", "second": "beta-Al0.75Ga1.25O3"}, "junction": "β-Ga₂O₃/β-Al₀.₇₅Ga₁.₂₅O₃ on β-Al₀.₇₅In₀.₂₅GaO₃(010)", "structure": "β-gallia", "substrate": "β-Al₀.₇₅In₀.₂₅GaO₃", "face": "(010)", "method": {"program": "dft", "version": "0.2.0 for most permittivities and relaxations of superlattices", "settings": "PAW at 520 eV. Each layer is relaxed in r²SCAN as a strained bulk crystal. Its band edges are those of a dielectric-dependent hybrid, which is PBE0 with its share of exact exchange set once to the inverse of the layer's electronic permittivity in r²SCAN. r²SCAN adds the shifts from a finer k-mesh and from spin–orbit coupling. The potentials at the atoms of an r²SCAN superlattice line up the two layers, whose middles are held while the interfaces relax, and the barriers are the mean of its two interfaces'."}, "check_against_measurements": {"summary": "The barrier for electrons was compared with 10 measured junctions of β-(Al,Ga)₂O₃ on β-Ga₂O₃ (Bhuiyan et al., 2020, 2021 and 2023; Wakabayashi et al., 2018), each a valence offset from photoemission plus measured gaps, with up to 52% Al, which was rounded to eighths. Its mean error was 0.07 eV in a value and 0.12 eV in a change between two junctions, but nine of the ten come from one laboratory and are uncertain by 0.15 to 0.2 eV, and four are on (100), which isn't offered here since its calculated value depends by up to 0.2 eV on where the alloy's cell is cut. The barrier for holes, on which the type of alignment rests, failed its check, and the face's effect, alloys with In or more Al, other substrates and the gaps are unchecked.", "properties": {"barrier for electrons": {"bar": "met", "least_change_taken_as_resolved": "0.2 eV"}}, "failed": {"barrier for holes": "an error in a change of 0.133 eV, against a bar of 0.06 and 0.125 for predicting no change"}}, "warnings": "An alloy is one small ordered cell, the interfaces are undoped, and the atoms don't vibrate. Whether a layer could be grown, or would relax its strain, separate or take another structure, is untested.", "definitions": "The barrier for electrons is the second layer's conduction edge less the first's, and that for holes is the first's valence edge less the second's. Of the four methods, the last is the result, and the only one that the check against measurements speaks of. The substrate only sets the lattice in the plane. Strain is positive under tension, against a lattice that in an alloy is interpolated linearly between calculated ones.", "barriers_from_the_first_layer_into_the_second_eV": {"r²SCAN": {"electrons": 0.69, "holes": -0.205}, "HSE06": {"electrons": 0.656, "holes": -0.184}, "dielectric-dependent hybrid": {"electrons": 0.753, "holes": -0.017}, "that hybrid with spin–orbit coupling": {"electrons": 0.753, "holes": -0.017}}, "calculated_alignment": "between straddling and staggered, as one barrier is under 0.1 eV", "layers": [{"material": "β-Ga₂O₃", "is_an_ordered_model_of_an_alloy": false, "strains_along_the_cell_vectors_in_the_plane_percent": [-0.33, 0.11], "principal_strains_in_the_plane_percent": [-0.44, 0.4], "strain_along_the_growth_percent": -0.03, "mean_bonds_A": {"Ga–O": 1.997, "Ga–O in tetrahedra": 1.843}, "electronic_permittivity_r2scan": 3.77, "share_of_exact_exchange": 0.265, "orbitals_of_the_edges_r2scan": {"valence": {"O 2p": 0.986, "Ga 4p": 0.005, "Ga 3d": 0.007}, "conduction": {"O 2s": 0.319, "O 2p": 0.01, "Ga 4s": 0.66, "Ga 4p": 0.011}}, "gap_eV": {"r²SCAN": 3.032, "HSE06": 4.18, "dielectric-dependent hybrid": 5.05, "that hybrid with spin–orbit coupling": 5.05}, "structure_before_relaxing_A": {"symbols": ["O", "O", "O", "O", "O", "O", "O", "O", "O", "O", "O", "O", "Ga", "Ga", "Ga", "Ga", "Ga", "Ga", "Ga", "Ga"], "cell": [[5.79, 0.0, 0.0], [-2.845791, 11.933369, 0.0], [0.0, 0.0, 3.039416]], "positions": [[0.167344, 1.969006, 0.0], [2.767448, 2.064473, 0.0], [0.076518, 5.918951, 0.0], [2.867691, 6.014418, 0.0], [0.176761, 9.868896, 0.0], [2.776865, 9.964363, 0.0], [4.290587, 0.047733, 1.519708], [1.599656, 3.902212, 1.519708], [4.19976, 3.997679, 1.519708], [-1.255551, 7.93569, 1.519708], [1.344553, 8.031157, 1.519708], [-1.346378, 11.885636, 1.519708], [3.004371, 4.057345, 0.0], [-0.060162, 7.876024, 0.0], [1.362733, 1.909339, 1.519708], [1.581476, 10.02403, 1.519708], [4.346929, 1.074003, 0.0], [-1.40272, 10.859366, 0.0], [0.020176, 4.892681, 1.519708], [2.924033, 7.040688, 1.519708]]}, "structure_after_relaxing_A": {"symbols": ["O", "O", "O", "O", "O", "O", "O", "O", "O", "O", "O", "O", "Ga", "Ga", "Ga", "Ga", "Ga", "Ga", "Ga", "Ga"], "cell": [[5.79, 0.0, 0.0], [-2.845791, 11.933369, 0.0], [0.0, 0.0, 3.038035]], "positions": [[0.162086, 1.958641, 0.0], [2.771233, 2.069643, 0.0], [0.070101, 5.927325, 0.0], [2.874108, 6.006044, 0.0], [0.172976, 9.863726, 0.0], [2.782123, 9.974728, 0.0], [4.297003, 0.039359, 1.519018], [1.595871, 3.897042, 1.519018], [4.205018, 4.008044, 1.519018], [-1.260809, 7.925326, 1.519018], [1.348338, 8.036327, 1.519018], [-1.352794, 11.89401, 1.519018], [2.997761, 4.069268, 0.0], [-0.053552, 7.864101, -0.0], [1.369343, 1.897417, 1.519018], [1.574866, 10.035952, 1.519018], [4.347691, 1.07233, 0.0], [-1.403482, 10.861039, -0.0], [0.019413, 4.894355, 1.519018], [2.924796, 7.039014, 1.519018]]}}, {"material": "β-Al₀.₇₅Ga₁.₂₅O₃", "is_an_ordered_model_of_an_alloy": true, "strains_along_the_cell_vectors_in_the_plane_percent": [0.91, 1.51], "principal_strains_in_the_plane_percent": [0.77, 1.85], "strain_along_the_growth_percent": -1.28, "mean_bonds_A": {"Al–O": 1.942, "Ga–O": 1.996, "Ga–O in tetrahedra": 1.85}, "electronic_permittivity_r2scan": 3.47, "share_of_exact_exchange": 0.289, "orbitals_of_the_edges_r2scan": {"valence": {"O 2p": 0.985, "Ga 4p": 0.005}, "conduction": {"O 2s": 0.303, "O 2p": 0.054, "Al 3s": 0.13, "Ga 4s": 0.495, "Ga 4p": 0.017}}, "gap_eV": {"r²SCAN": 3.516, "HSE06": 4.652, "dielectric-dependent hybrid": 5.786, "that hybrid with spin–orbit coupling": 5.786}, "structure_before_relaxing_A": {"symbols": ["O", "O", "O", "O", "O", "O", "O", "O", "O", "O", "O", "O", "Al", "Al", "Al", "Ga", "Ga", "Ga", "Ga", "Ga"], "cell": [[5.79, 0.0, 0.0], [-2.845791, 11.933369, 0.0], [0.0, 0.0, 2.967731]], "positions": [[0.167344, 1.969006, 0.0], [2.767448, 2.064473, 0.0], [0.076518, 5.918951, 0.0], [2.867691, 6.014418, 0.0], [0.176761, 9.868896, 0.0], [2.776865, 9.964363, 0.0], [4.290587, 0.047733, 1.483866], [1.599656, 3.902212, 1.483866], [4.19976, 3.997679, 1.483866], [-1.255551, 7.93569, 1.483866], [1.344553, 8.031157, 1.483866], [-1.346378, 11.885636, 1.483866], [3.004371, 4.057345, 0.0], [-0.060162, 7.876024, 0.0], [1.362733, 1.909339, 1.483866], [1.581476, 10.02403, 1.483866], [4.346929, 1.074003, 0.0], [-1.40272, 10.859366, 0.0], [0.020176, 4.892681, 1.483866], [2.924033, 7.040688, 1.483866]]}, "structure_after_relaxing_A": {"symbols": ["O", "O", "O", "O", "O", "O", "O", "O", "O", "O", "O", "O", "Al", "Al", "Al", "Ga", "Ga", "Ga", "Ga", "Ga"], "cell": [[5.79, 0.0, 0.0], [-2.845791, 11.933369, 0.0], [0.0, 0.0, 2.952653]], "positions": [[0.22787, 1.969051, 0.0], [2.760593, 2.118313, 0.0], [0.066235, 5.956441, 0.0], [2.860421, 5.930687, 0.0], [0.140144, 9.810791, 0.0], [2.795626, 9.975372, 0.0], [4.295477, 0.054187, 1.476326], [1.605629, 3.874362, 1.476326], [4.150635, 4.013748, 1.476326], [-1.222506, 7.867391, 1.476326], [1.314787, 8.000142, 1.476326], [-1.33272, 11.979861, 1.476326], [2.968298, 4.063282, 0.0], [-0.049228, 7.835471, 0.0], [1.404014, 1.930538, 1.476326], [1.554434, 10.031765, 1.476326], [4.372045, 1.140069, 0.0], [-1.39665, 10.891279, 0.0], [-0.001157, 4.869408, 1.476326], [2.928144, 7.021532, 1.476326]]}}], "superlattice": {"thicknesses_A": {"β-Al₀.₇₅Ga₁.₂₅O₃": 10.3, "β-Ga₂O₃": 10.6}, "atoms_held": [2, 5, 9, 12, 16, 19, 22, 25, 29, 32, 36, 39, 44, 47, 50, 53, 58, 61, 64, 67, 71, 74, 78, 81, 85, 88, 93, 96, 100, 103, 107, 110, 113, 116, 121, 124, 127, 130, 135, 138], "structure_before_relaxing_A": {"symbols": ["O", "O", "O", "O", "O", "O", "O", "O", "O", "O", "O", "O", "O", "O", "O", "O", "O", "O", "O", "O", "O", "O", "O", "O", "O", "O", "O", "O", "O", "O", "O", "O", "O", "O", "O", "O", "O", "O", "O", "O", "O", "O", "Al", "Al", "Al", "Al", "Al", "Al", "Al", "Al", "Al", "Al", "Ga", "Ga", "Ga", "Ga", "Ga", "Ga", "Ga", "Ga", "Ga", "Ga", "Ga", "Ga", "Ga", "Ga", "Ga", "Ga", "Ga", "Ga", "O", "O", "O", "O", "O", "O", "O", "O", "O", "O", "O", "O", "O", "O", "O", "O", "O", "O", "O", "O", "O", "O", "O", "O", "O", "O", "O", "O", "O", "O", "O", "O", "O", "O", "O", "O", "O", "O", "O", "O", "O", "O", "Ga", "Ga", "Ga", "Ga", "Ga", "Ga", "Ga", "Ga", "Ga", "Ga", "Ga", "Ga", "Ga", "Ga", "Ga", "Ga", "Ga", "Ga", "Ga", "Ga", "Ga", "Ga", "Ga", "Ga", "Ga", "Ga", "Ga", "Ga"], "cell": [[5.79, 0.0, 0.0], [-2.845791, 11.933369, 0.0], [0.0, 0.0, 20.967408]], "positions": [[0.22787, 1.969051, 0.0], [0.22787, 1.969051, 2.952653], [0.22787, 1.969051, 5.905306], [0.22787, 1.969051, 8.857959], [2.760593, 2.118313, 2.952653], [2.760593, 2.118313, 5.905306], [2.760593, 2.118313, 8.857959], [0.066235, 5.956441, 0.0], [0.066235, 5.956441, 2.952653], [0.066235, 5.956441, 5.905306], [0.066235, 5.956441, 8.857959], [2.860421, 5.930687, 2.952653], [2.860421, 5.930687, 5.905306], [2.860421, 5.930687, 8.857959], [0.140144, 9.810791, 0.0], [0.140144, 9.810791, 2.952653], [0.140144, 9.810791, 5.905306], [0.140144, 9.810791, 8.857959], [2.795626, 9.975372, 2.952653], [2.795626, 9.975372, 5.905306], [2.795626, 9.975372, 8.857959], [4.295477, 0.054187, 1.476326], [4.295477, 0.054187, 4.428979], [4.295477, 0.054187, 7.381632], [1.605629, 3.874362, 1.476326], [1.605629, 3.874362, 4.428979], [1.605629, 3.874362, 7.381632], [1.605629, 3.874362, 10.334285], [4.150635, 4.013748, 1.476326], [4.150635, 4.013748, 4.428979], [4.150635, 4.013748, 7.381632], [-1.222506, 7.867391, 1.476326], [-1.222506, 7.867391, 4.428979], [-1.222506, 7.867391, 7.381632], [-1.222506, 7.867391, 10.334285], [1.314787, 8.000142, 1.476326], [1.314787, 8.000142, 4.428979], [1.314787, 8.000142, 7.381632], [1.513071, 0.046492, 1.476326], [1.513071, 0.046492, 4.428979], [1.513071, 0.046492, 7.381632], [1.513071, 0.046492, 10.334285], [2.968298, 4.063282, 0.0], [2.968298, 4.063282, 2.952653], [2.968298, 4.063282, 5.905306], [2.968298, 4.063282, 8.857959], [-0.049228, 7.835471, 2.952653], [-0.049228, 7.835471, 5.905306], [-0.049228, 7.835471, 8.857959], [1.404014, 1.930538, 1.476326], [1.404014, 1.930538, 4.428979], [1.404014, 1.930538, 7.381632], [1.554434, 10.031765, 1.476326], [1.554434, 10.031765, 4.428979], [1.554434, 10.031765, 7.381632], [1.554434, 10.031765, 10.334285], [4.372045, 1.140069, 0.0], [4.372045, 1.140069, 2.952653], [4.372045, 1.140069, 5.905306], [4.372045, 1.140069, 8.857959], [-1.39665, 10.891279, 2.952653], [-1.39665, 10.891279, 5.905306], [-1.39665, 10.891279, 8.857959], [-0.001157, 4.869408, 1.476326], [-0.001157, 4.869408, 4.428979], [-0.001157, 4.869408, 7.381632], [2.928144, 7.021532, 1.476326], [2.928144, 7.021532, 4.428979], [2.928144, 7.021532, 7.381632], [2.928144, 7.021532, 10.334285], [0.162086, 1.958641, 11.853303], [0.162086, 1.958641, 14.891338], [0.162086, 1.958641, 17.929373], [2.771233, 2.069643, 11.853303], [2.771233, 2.069643, 14.891338], [2.771233, 2.069643, 17.929373], [2.771233, 2.069643, -0.0], [0.070101, 5.927325, 11.853303], [0.070101, 5.927325, 14.891338], [0.070101, 5.927325, 17.929373], [2.874108, 6.006044, 11.853303], [2.874108, 6.006044, 14.891338], [2.874108, 6.006044, 17.929373], [2.874108, 6.006044, -0.0], [0.172976, 9.863726, 11.853303], [0.172976, 9.863726, 14.891338], [0.172976, 9.863726, 17.929373], [2.782123, 9.974728, 11.853303], [2.782123, 9.974728, 14.891338], [2.782123, 9.974728, 17.929373], [2.782123, 9.974728, -0.0], [4.297003, 0.039359, 10.334286], [4.297003, 0.039359, 13.372321], [4.297003, 0.039359, 16.410356], [4.297003, 0.039359, 19.448391], [1.595871, 3.897042, 13.372321], [1.595871, 3.897042, 16.410356], [1.595871, 3.897042, 19.448391], [4.205018, 4.008044, 10.334286], [4.205018, 4.008044, 13.372321], [4.205018, 4.008044, 16.410356], [4.205018, 4.008044, 19.448391], [-1.260809, 7.925326, 13.372321], [-1.260809, 7.925326, 16.410356], [-1.260809, 7.925326, 19.448391], [1.348338, 8.036327, 10.334286], [1.348338, 8.036327, 13.372321], [1.348338, 8.036327, 16.410356], [1.348338, 8.036327, 19.448391], [-1.352794, 11.89401, 13.372321], [-1.352794, 11.89401, 16.410356], [-1.352794, 11.89401, 19.448391], [2.997761, 4.069268, 11.853303], [2.997761, 4.069268, 14.891338], [2.997761, 4.069268, 17.929373], [-0.053552, 7.864101, 11.853303], [-0.053552, 7.864101, 14.891338], [-0.053552, 7.864101, 17.929373], [-0.053552, 7.864101, -0.0], [1.369343, 1.897417, 10.334286], [1.369343, 1.897417, 13.372321], [1.369343, 1.897417, 16.410356], [1.369343, 1.897417, 19.448391], [1.574866, 10.035952, 13.372321], [1.574866, 10.035952, 16.410356], [1.574866, 10.035952, 19.448391], [4.347691, 1.07233, 11.853303], [4.347691, 1.07233, 14.891338], [4.347691, 1.07233, 17.929373], [-1.403482, 10.861039, 11.853303], [-1.403482, 10.861039, 14.891338], [-1.403482, 10.861039, 17.929373], [-1.403482, 10.861039, -0.0], [0.019413, 4.894355, 10.334286], [0.019413, 4.894355, 13.372321], [0.019413, 4.894355, 16.410356], [0.019413, 4.894355, 19.448391], [2.924796, 7.039014, 13.372321], [2.924796, 7.039014, 16.410356], [2.924796, 7.039014, 19.448391]]}, "structure_after_relaxing_A": {"symbols": ["O", "O", "O", "O", "O", "O", "O", "O", "O", "O", "O", "O", "O", "O", "O", "O", "O", "O", "O", "O", "O", "O", "O", "O", "O", "O", "O", "O", "O", "O", "O", "O", "O", "O", "O", "O", "O", "O", "O", "O", "O", "O", "Al", "Al", "Al", "Al", "Al", "Al", "Al", "Al", "Al", "Al", "Ga", "Ga", "Ga", "Ga", "Ga", "Ga", "Ga", "Ga", "Ga", "Ga", "Ga", "Ga", "Ga", "Ga", "Ga", "Ga", "Ga", "Ga", "O", "O", "O", "O", "O", "O", "O", "O", "O", "O", "O", "O", "O", "O", "O", "O", "O", "O", "O", "O", "O", "O", "O", "O", "O", "O", "O", "O", "O", "O", "O", "O", "O", "O", "O", "O", "O", "O", "O", "O", "O", "O", "Ga", "Ga", "Ga", "Ga", "Ga", "Ga", "Ga", "Ga", "Ga", "Ga", "Ga", "Ga", "Ga", "Ga", "Ga", "Ga", "Ga", "Ga", "Ga", "Ga", "Ga", "Ga", "Ga", "Ga", "Ga", "Ga", "Ga", "Ga"], "cell": [[5.79, 0.0, 0.0], [-2.845791, 11.933369, 0.0], [0.0, 0.0, 20.967408]], "positions": [[0.196729, 1.964531, 0.036571], [0.22892, 1.965696, 2.954148], [0.22787, 1.969051, 5.905306], [0.194563, 1.965615, 8.804907], [2.761747, 2.113912, 2.953427], [2.760593, 2.118313, 5.905306], [2.773731, 2.119522, 8.814052], [0.064475, 5.916909, -0.024895], [0.063921, 5.95331, 2.946032], [0.066235, 5.956441, 5.905306], [0.069433, 5.971245, 8.862296], [2.853634, 5.924171, 2.955461], [2.860421, 5.930687, 5.905306], [2.864254, 5.93601, 8.864928], [0.164049, 9.862232, -0.023056], [0.142798, 9.815067, 2.9527], [0.140144, 9.810791, 5.905306], [0.145574, 9.80936, 8.859845], [2.795881, 9.988518, 2.950937], [2.795626, 9.975372, 5.905306], [2.785509, 9.973482, 8.867074], [4.29615, 0.048275, 1.467287], [4.295477, 0.054187, 4.428979], [4.289525, 0.04319, 7.376538], [1.605171, 3.873238, 1.474779], [1.605629, 3.874362, 4.428979], [1.606282, 3.879855, 7.3767], [1.608037, 3.909772, 10.305613], [4.141345, 4.024638, 1.477453], [4.150635, 4.013748, 4.428979], [4.151925, 4.027421, 7.372593], [-1.254521, 7.883801, 1.525982], [-1.222506, 7.867391, 4.428979], [-1.222835, 7.872321, 7.376159], [-1.242021, 7.894711, 10.295774], [1.332352, 8.011675, 1.515466], [1.314787, 8.000142, 4.428979], [1.316037, 7.998841, 7.375656], [1.510999, 0.040538, 1.46031], [1.513071, 0.046492, 4.428979], [1.511333, 0.036075, 7.390962], [1.498972, -0.025784, 10.368917], [2.967791, 4.06215, -0.000498], [2.967233, 4.06065, 2.955317], [2.968298, 4.063282, 5.905306], [2.97064, 4.06687, 8.84016], [-0.044259, 7.838262, 2.967448], [-0.049228, 7.835471, 5.905306], [-0.040888, 7.846585, 8.843265], [1.407615, 1.925666, 1.482461], [1.404014, 1.930538, 4.428979], [1.40769, 1.924958, 7.368659], [1.564808, 10.03528, 1.467244], [1.554434, 10.031765, 4.428979], [1.553609, 10.030414, 7.382288], [1.561848, 10.029678, 10.359236], [4.355688, 1.117709, -0.021584], [4.374527, 1.13269, 2.946153], [4.372045, 1.140069, 5.905306], [4.356011, 1.116289, 8.860679], [-1.39201, 10.893184, 2.947378], [-1.39665, 10.891279, 5.905306], [-1.399238, 10.866146, 8.860604], [-0.003519, 4.85694, 1.473274], [-0.001157, 4.869408, 4.428979], [0.001702, 4.874903, 7.386138], [2.918525, 7.0052, 1.474873], [2.928144, 7.021532, 4.428979], [2.930895, 7.020881, 7.382252], [2.925315, 7.03127, 10.338297], [0.156975, 1.980131, 11.858428], [0.162086, 1.958641, 14.891338], [0.159155, 1.980236, 17.933379], [2.77078, 2.08051, 11.856899], [2.771233, 2.069643, 14.891338], [2.770927, 2.076943, 17.931327], [2.772488, 2.119396, 0.027896], [0.064829, 5.915466, 11.862302], [0.070101, 5.927325, 14.891338], [0.060325, 5.911885, 17.935062], [2.876485, 6.007447, 11.862718], [2.874108, 6.006044, 14.891338], [2.868445, 5.994541, 17.920201], [2.862859, 5.940459, -0.026955], [0.168022, 9.854123, 11.85797], [0.172976, 9.863726, 14.891338], [0.171753, 9.861869, 17.929121], [2.781749, 9.960855, 11.865024], [2.782123, 9.974728, 14.891338], [2.781558, 9.978853, 17.92434], [2.793298, 9.974662, -0.02871], [4.296988, 0.04813, 10.355588], [4.295716, 0.035637, 13.376432], [4.297003, 0.039359, 16.410356], [4.302138, 0.05698, 19.44398], [1.599032, 3.898636, 13.374412], [1.595871, 3.897042, 16.410356], [1.607646, 3.901692, 19.491311], [4.180743, 4.009639, 10.291055], [4.205197, 4.003101, 13.370403], [4.205018, 4.008044, 16.410356], [4.168506, 4.003315, 19.503723], [-1.261602, 7.926633, 13.369182], [-1.260809, 7.925326, 16.410356], [-1.276062, 7.911287, 19.443831], [1.330246, 8.015466, 10.305847], [1.344054, 8.032937, 13.371636], [1.348338, 8.036327, 16.410356], [1.344852, 8.028482, 19.443505], [-1.354549, 11.899463, 13.378421], [-1.352794, 11.89401, 16.410356], [-1.347196, 11.913859, 19.428353], [3.00607, 4.075856, 11.842879], [2.997761, 4.069268, 14.891338], [3.003156, 4.065715, 17.94128], [-0.064596, 7.849759, 11.841027], [-0.053552, 7.864101, 14.891338], [-0.057247, 7.853899, 17.934517], [-0.068445, 7.847894, -0.006403], [1.371193, 1.912153, 10.342795], [1.370691, 1.905401, 13.374098], [1.369343, 1.897417, 16.410356], [1.369412, 1.912585, 19.45697], [1.571288, 10.028344, 13.377975], [1.574866, 10.035952, 16.410356], [1.57182, 10.038733, 19.437062], [4.347171, 1.081003, 11.868842], [4.347691, 1.07233, 14.891338], [4.349662, 1.080203, 17.922966], [-1.407735, 10.857087, 11.869412], [-1.403482, 10.861039, 14.891338], [-1.402611, 10.860409, 17.925536], [-1.402661, 10.888022, -0.020662], [0.007386, 4.888551, 10.341288], [0.02024, 4.88725, 13.379572], [0.019413, 4.894355, 16.410356], [0.001192, 4.865046, 19.446353], [2.92291, 7.041726, 13.37703], [2.924796, 7.039014, 16.410356], [2.912513, 7.012276, 19.447357]]}}, "run_times": ["r²SCAN relaxation of a strained layer in the DFT code, 2 runs (20 atoms): 23 to 47 s each on 16 vCPUs (AMD EPYC).", "r²SCAN bands and permittivity of a strained layer in the DFT code, 2 runs (20 atoms): 98 to 155 s each on 16 vCPUs (AMD EPYC, Intel Xeon).", "r²SCAN, HSE06, dielectric-dependent hybrid and spin–orbit levels of a strained layer in the DFT code, 2 runs (20 atoms): 80 to 137 s each on 16 vCPUs (AMD EPYC, Intel Xeon).", "r²SCAN relaxation of the superlattice (140 atoms): 180 s on 16 vCPUs (Intel Xeon)."]}